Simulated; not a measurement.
{"formula": "Rb2KNaI4", "space_group": "P2/m", "property": "effective masses", "method": {"name": "r²SCAN+rVV10 without spin–orbit coupling or phonons, as the bare bands' conductivity masses, averaged over each edge's carriers at 300 K", "program": "The DFT code and BoltzTraP2 26.3.1", "known_error": "In our tests against HSE06 with spin–orbit coupling, r²SCAN's mean masses were 8% off for the electrons of 12 semiconductors and 13% off for the holes of nine, which were mostly too light."}, "notes": ["A carrier's mass is the harmonic mean over directions.", "The distance to the next band is the least at one k-point, among the states within 0.1 eV of the edge.", "Spin–orbit coupling on its heavy atoms can change the masses markedly.", "The remaining notes are on the crystal's structure and ground state.", "The gap of a halide in r²SCAN+rVV10 is typically 25 to 35% too narrow, by our tests.", "With spin–orbit coupling a gap in r²SCAN+rVV10 is usually too narrow, so it needn't be nearer the real one than the gap without."], "values": {"electron_mass_mₑ": 0.34, "electron_masses_by_direction_mₑ": {"at 9° from the normal to the ab plane": 0.33, "across that direction": 0.34}, "electron_density_of_states_mass_mₑ": 0.33, "effective_density_of_conduction_states_at_300_K_per_cm3": 4.7e+18, "conduction_bottom_at": "Γ", "distance_to_the_next_conduction_band_eV": 0.77, "hole_mass_mₑ": 2.5, "hole_masses_by_direction_mₑ": {"at 6° from the normal to the ab plane": 2.5, "along b": 2.5, "at 6° from a": 2.5}, "hole_density_of_states_mass_mₑ": 4.2, "effective_density_of_valence_states_at_300_K_per_cm3": 2.1e+20, "valence_top_at": "Γ", "distance_to_the_next_valence_band_eV": 0.0}, "structure": {"cell": {"a": 8.557, "b": 4.93, "c": 8.643, "beta": 109.13}, "sites": [["Rb", "1a", 0, 0, 0], ["Rb", "1e", 0.5, 0.5, 0], ["K", "1f", 0, 0.5, 0.5], ["Na", "1g", 0.5, 0, 0.5], ["I", "2m", 0.2551, 0, 0.729], ["I", "2n", 0.2697, 0.5, 0.2772]], "relaxed_in": "r²SCAN+rVV10", "starting_structure": "a calculated one from the Alexandria database"}, "ground_state": {"method": "r²SCAN+rVV10", "program": "dft", "energy_above_hull_meV_per_atom": 17, "magnetic_order": "none"}, "notes_on_the_results": {"notes": ["Two bands meet at the valence top, to within 5 meV."]}, "run_times": {"this_property": ["r²SCAN+rVV10 single point with band energies, 6 runs (8 atoms, 32 k-points): from 3 s (bands at 46 k-points) to 12 s (bands at 320 k-points) on 16 vCPUs, summing to 48 s.", "BoltzTraP2, band interpolation and Boltzmann transport (8 atoms, 10 bands, 571 irreducible k-points): 17 s on 4 vCPUs (AMD EPYC).", "Together these used 14 vCPU-minutes."]}}